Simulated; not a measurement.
{"formula": "Co3Mn3V2O16", "space_group": "P1", "property": "magnetic ground state among collinear orders", "method": {"name": "r²SCAN+U (U = 2.3 eV on Co, 1.7 eV on Mn and 1 eV on V)", "program": "dft", "known_error": "On oxides and halides with a U in our tests, it told rightly whether a magnet has a net moment or is an antiferromagnet in 158 of 184, missed measured ordered moments by 0.3 μB on average, and gave an order to 10 of 11 that really have none. Its competing phases and elements may have used any of our builds. Put on one zero, their energies agreed within 0.13 meV per atom in nine of ten, but about one magnetic run in fifty ended in another state."}, "notes": ["The moments are spins alone, and a site's is that within a sphere whose radius is about 0.4 of its atom's shortest bond.", "A label such as Co1 counts that element's sites, in the structure's order.", "In our tests on oxides, the gap in r²SCAN with a U missed measured ones by 0.5 eV on average, and was about as often too wide as too narrow.", "With a U, an order of the d orbitals can distort a crystal far more than it really does."], "caution": "Some of these results are doubtful; see the notes after them.", "structure": {"cell": {"a": 5.62, "b": 5.638, "c": 8.711, "alpha": 88.95, "beta": 89.3, "gamma": 60.13}, "sites": [["Co", "1a", 0, 0, 0], ["Co", "1a", 0.1654, 0.6639, 0.4965], ["Co", "1a", 0.656, 0.1727, 0.4995], ["Mn", "1a", 0.4903, 0.9993, 0.9946], ["Mn", "1a", 0.6578, 0.6615, 0.4949], ["Mn", "1a", 0.9996, 0.4906, 0.9946], ["V", "1a", 0.1577, 0.1563, 0.7078], ["V", "1a", 0.4952, 0.4867, 0.2095], ["O", "1a", 0.1649, 0.1638, 0.109], ["O", "1a", 0.1757, 0.6567, 0.1155], ["O", "1a", 0.3085, 0.875, 0.8729], ["O", "1a", 0.3123, 0.3135, 0.8727], ["O", "1a", 0.343, 0.7964, 0.3737], ["O", "1a", 0.3474, 0.3568, 0.3747], ["O", "1a", 0.4803, 0.0037, 0.6149], ["O", "1a", 0.485, 0.5011, 0.6066], ["O", "1a", 0.6571, 0.6585, 0.1162], ["O", "1a", 0.658, 0.1718, 0.1172], ["O", "1a", 0.7854, 0.357, 0.3731], ["O", "1a", 0.8304, 0.8325, 0.8941], ["O", "1a", 0.832, 0.8343, 0.3967], ["O", "1a", 0.8715, 0.3119, 0.8733], ["O", "1a", 0.9961, 0.0053, 0.6156], ["O", "1a", 0.997, 0.4888, 0.6148]], "relaxed_in": "r²SCAN+U (U = 2.3 eV on Co, 1.7 eV on Mn and 1 eV on V)", "starting_structure": "a calculated one from the Alexandria database"}, "values": {"magnetic_order": "ferromagnetic", "kind_of_order_is_decided_in_this_method": false, "net_moment_μB_per_formula_unit": 10.0, "magnetisation_T": 0.49, "site_moments_μB": {"Co1": 0.05, "Co2": 1.12, "Mn2": 2.61, "Mn3": 2.63, "Mn1": 2.62, "V2": 0.09, "V1": 0.09, "O6": -0.13, "O4": -0.09, "O15": -0.04, "O10": -0.03, "O14": -0.06, "O3": -0.07, "O11": -0.06, "O5": -0.11}, "list_of_orders": [{"order": "parallel spins", "energy_meV_per_magnetic_atom": 0}, {"order": "spins opposed in none of the Co2–Mn2 pairs at 2.76 Å, all at 2.86 Å, all of the Co2–Mn3 pairs at 4.61 Å and none of the Mn1–Mn2 pairs at 4.64 Å", "energy_meV_per_magnetic_atom": 0.9}, {"order": "spins opposed in none of the Co2–Mn2 pairs at 2.76 Å, all at 2.86 Å, all of the Co2–Mn3 pairs at 4.61 Å and all of the Mn1–Mn2 pairs at 4.64 Å", "energy_meV_per_magnetic_atom": 1.0}, {"order": "spins opposed in all of the Co2–Mn2 pairs at 2.76 Å, none at 2.86 Å, none of the Co2–Mn3 pairs at 4.61 Å and none of the Mn1–Mn2 pairs at 4.64 Å", "energy_meV_per_magnetic_atom": 8.0}]}, "ground_state": {"method": "r²SCAN+U", "program": "dft", "energy_above_hull_meV_per_atom": 97}, "notes_on_the_results": {"notes": ["By their coarse meshes of k-points, the list's energies can be several meV off.", "The crystal's relaxation began in space group Cm with 24 atoms in the primitive cell, and didn't keep that symmetry.", "The magnetic order is undecided, since the lowest states are too close to rank with confidence. One of them has opposed spins and no net moment, and the values are for another.", "This is the lowest state found from 43 collinear starts. The list's distances and energies, per magnetic atom, are from rougher runs with fewer k-points, on the structure relaxed from parallel spins. With the two compared states relaxed and with the full k-points, the best other state lies 0.3 meV per magnetic atom higher. In the rougher runs, an opposed order at +2.9 meV per magnetic atom has a gap in r²SCAN+U that is 0.06 eV wider than parallel spins'. The list leaves out further states, from +1.1 up. The atoms that count as magnetic here are 1/3 of the Co and all of the Mn.", "The electrons with a U may settle in several states, and this is the lowest that a search found in this cell. The orbitals with a U have less symmetry than the starting structure, and the atoms were free to follow. A run that starts from free atoms' orbitals, with high parallel spins, ends instead in a metal. That lies 119 meV per atom above the lowest state that a search of the orbitals finds, with both on a starting guess that a learned potential had relaxed and DFT hadn't."]}}